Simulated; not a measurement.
{"series": "Permittivity and gap: perovskite KNbO₃, as a (hkl) film at −2% biaxial strain", "what_changes": "the film's plane", "about": "These values are gathered from the members' own records, and the series may have further members that aren't given here. A pair of members is compared in the methods that have both. The methods disagree on it if two put it in opposite orders, each by more than any stated margin, and it's otherwise too close to tell if one is within that margin. Signs are counted likewise. A percentage is null where the mean size is within the margin. Agreement between methods doesn't show that they're right.", "quantities": [{"quantity": "1000 over the static permittivity normal to the film", "methods_and_checks": ["DFT in VASP at 0 K, in small ordered cells, from structures that the learned potential PET-MAD proposed. Each functional has its own relaxations. A ferroelectric cell's permittivity is that of one frozen domain. So a dopant or strain that makes it more polar can lower it here, and yet raise it at room temperature, by bringing the Curie point nearer. No such permittivity has a check against measurements. Of the checks against measurements that bear on such cells, r²SCAN+rVV10 passed 2 and missed 3, as the members' records say."], "members": [{"member": "(001)", "note": "By formal charges, its ions' shifts give a polarisation in µC/cm² of 29.4 in r²SCAN+rVV10, 29.5 in PBEsol and 27.2 in the LDA. Its own record lists a doubt.", "r²SCAN+rVV10": 69.2, "PBEsol": 66.3, "LDA": 53.8}, {"member": "(110)", "note": "By formal charges, its ions' shifts give a polarisation in µC/cm² of 25.6 in r²SCAN+rVV10, 25.3 in PBEsol and 22.3 in the LDA. Its own record lists a doubt.", "r²SCAN+rVV10": 37.4, "PBEsol": 34.9, "LDA": 26.0}, {"member": "(111)", "note": "By formal charges, its ions' shifts give a polarisation in µC/cm² of 23.7 in r²SCAN+rVV10, 23.1 in PBEsol and 18.2 in the LDA. Its own record lists a doubt.", "r²SCAN+rVV10": 25.8, "PBEsol": 23.4, "LDA": 13.6}], "agreement": {"margin": 0.6, "all methods": {"on_each_member's_sign": {"agree": 3, "disagree": 0}, "on_each_pair's_order": {"agree": 3, "disagree": 0}}, "PBEsol against r²SCAN+rVV10": {"on_each_member's_sign": {"agree": 3, "disagree": 0}, "on_each_pair's_order": {"agree": 3, "disagree": 0}, "mean_difference": -2.6, "mean_absolute_difference_as_percent_of_the_mean_size": 5.9, "mean_absolute_difference_in_changes_between_members_as_percent_of_their_mean_size": 1.2}, "LDA against r²SCAN+rVV10": {"on_each_member's_sign": {"agree": 3, "disagree": 0}, "on_each_pair's_order": {"agree": 3, "disagree": 0}, "mean_difference": -13.0, "mean_absolute_difference_as_percent_of_the_mean_size": 29.5, "mean_absolute_difference_in_changes_between_members_as_percent_of_their_mean_size": 9.2}}}, {"quantity": "1000 over the mean static permittivity", "methods_and_checks": ["DFT in VASP at 0 K, in small ordered cells, from structures that the learned potential PET-MAD proposed. Each functional has its own relaxations. A ferroelectric cell's permittivity is that of one frozen domain. So a dopant or strain that makes it more polar can lower it here, and yet raise it at room temperature, by bringing the Curie point nearer. No such permittivity has a check against measurements. Of the checks against measurements that bear on such cells, r²SCAN+rVV10 passed 2 and missed 3, as the members' records say."], "members": [{"member": "(001)", "note": "By formal charges, its ions' shifts give a polarisation in µC/cm² of 29.4 in r²SCAN+rVV10, 29.5 in PBEsol and 27.2 in the LDA. Its own record lists a doubt.", "r²SCAN+rVV10": 4.5, "PBEsol": 4.7, "LDA": 10.1}, {"member": "(110)", "note": "By formal charges, its ions' shifts give a polarisation in µC/cm² of 25.6 in r²SCAN+rVV10, 25.3 in PBEsol and 22.3 in the LDA. Its own record lists a doubt.", "r²SCAN+rVV10": 11.9, "PBEsol": 12.6, "LDA": 16.0}, {"member": "(111)", "note": "By formal charges, its ions' shifts give a polarisation in µC/cm² of 23.7 in r²SCAN+rVV10, 23.1 in PBEsol and 18.2 in the LDA. Its own record lists a doubt.", "r²SCAN+rVV10": 19.4, "PBEsol": 17.8, "LDA": 10.5}], "agreement": {"margin": 0.4, "all methods": {"on_each_member's_sign": {"agree": 3, "disagree": 0}, "on_each_pair's_order": {"agree": 1, "disagree": 1, "too_close_to_tell": 1}}, "PBEsol against r²SCAN+rVV10": {"on_each_member's_sign": {"agree": 3, "disagree": 0}, "on_each_pair's_order": {"agree": 3, "disagree": 0}, "mean_difference": -0.233, "mean_absolute_difference_as_percent_of_the_mean_size": 7.0, "mean_absolute_difference_in_changes_between_members_as_percent_of_their_mean_size": 15.4}, "LDA against r²SCAN+rVV10": {"on_each_member's_sign": {"agree": 3, "disagree": 0}, "on_each_pair's_order": {"agree": 1, "disagree": 1, "too_close_to_tell": 1}, "mean_difference": 0.267, "mean_absolute_difference_as_percent_of_the_mean_size": 52.0, "mean_absolute_difference_in_changes_between_members_as_percent_of_their_mean_size": 97.3}}}, {"quantity": "the permittivity between fields of ±1 MV/cm normal to the film", "methods_and_checks": ["DFT in VASP at 0 K, in small ordered cells, from structures that the learned potential PET-MAD proposed. Each functional has its own relaxations. Of the checks against measurements that bear on such cells, r²SCAN+rVV10 passed none and missed 1, as the members' records say."], "members": [{"member": "(001)", "note": "Its own record lists a doubt.", "r²SCAN+rVV10": 14.4, "PBEsol": 15.1, "LDA": 18.6}, {"member": "(110)", "note": "Its own record lists a doubt.", "r²SCAN+rVV10": 26.7, "PBEsol": 28.7, "LDA": 38.8}, {"member": "(111)", "note": "The field switches it in the LDA. Its own record lists a doubt.", "r²SCAN+rVV10": 39.4, "PBEsol": 43.6, "LDA": 380.0}], "agreement": {"margin": 1.2, "all methods": {"on_each_member's_sign": {"agree": 3, "disagree": 0}, "on_each_pair's_order": {"agree": 3, "disagree": 0}}, "PBEsol against r²SCAN+rVV10": {"on_each_member's_sign": {"agree": 3, "disagree": 0}, "on_each_pair's_order": {"agree": 3, "disagree": 0}, "mean_difference": 2.3, "mean_absolute_difference_as_percent_of_the_mean_size": 8.6, "mean_absolute_difference_in_changes_between_members_as_percent_of_their_mean_size": 14.0}, "LDA against r²SCAN+rVV10": {"on_each_member's_sign": {"agree": 3, "disagree": 0}, "on_each_pair's_order": {"agree": 3, "disagree": 0}, "mean_difference": 119.0, "mean_absolute_difference_as_percent_of_the_mean_size": 443.4, "mean_absolute_difference_in_changes_between_members_as_percent_of_their_mean_size": 1345.6}}}, {"quantity": "the gap, in eV", "methods_and_checks": ["DFT in VASP at 0 K, in small ordered cells, from structures that the learned potential PET-MAD proposed. Each functional has its own relaxations, but for the hybrids and any G₀W₀, which are on the r²SCAN+rVV10 structures. Of the checks against measurements that bear on such cells, HSE06 passed 1 and missed none, as the members' records say."], "members": [{"member": "(001)", "note": "Its own record lists a doubt.", "r²SCAN+rVV10": 2.05, "PBEsol": 1.61, "LDA": 1.63, "HSE06": 2.99, "dielectric-dependent hybrid": 3.16}, {"member": "(110)", "note": "Its own record lists a doubt.", "r²SCAN+rVV10": 2.35, "PBEsol": 1.9, "LDA": 1.8, "HSE06": 3.3, "dielectric-dependent hybrid": 3.45, "G₀W₀": 3.59}, {"member": "(111)", "note": "Its own record lists a doubt.", "r²SCAN+rVV10": 2.5, "PBEsol": 2.04, "LDA": 1.82, "HSE06": 3.45, "dielectric-dependent hybrid": 3.58}], "agreement": {"margin": 0.02, "all methods": {"on_each_member's_sign": {"agree": 3, "disagree": 0}, "on_each_pair's_order": {"agree": 2, "disagree": 0, "too_close_to_tell": 1}}, "PBEsol against r²SCAN+rVV10": {"on_each_member's_sign": {"agree": 3, "disagree": 0}, "on_each_pair's_order": {"agree": 3, "disagree": 0}, "mean_difference": -0.45, "mean_absolute_difference_as_percent_of_the_mean_size": 19.6, "mean_absolute_difference_in_changes_between_members_as_percent_of_their_mean_size": 4.4}, "LDA against r²SCAN+rVV10": {"on_each_member's_sign": {"agree": 3, "disagree": 0}, "on_each_pair's_order": {"agree": 2, "disagree": 0, "too_close_to_tell": 1}, "mean_difference": -0.55, "mean_absolute_difference_as_percent_of_the_mean_size": 23.9, "mean_absolute_difference_in_changes_between_members_as_percent_of_their_mean_size": 57.8}, "HSE06 against r²SCAN+rVV10": {"on_each_member's_sign": {"agree": 3, "disagree": 0}, "on_each_pair's_order": {"agree": 3, "disagree": 0}, "mean_difference": 0.947, "mean_absolute_difference_as_percent_of_the_mean_size": 41.2, "mean_absolute_difference_in_changes_between_members_as_percent_of_their_mean_size": 2.2}, "dielectric-dependent hybrid against r²SCAN+rVV10": {"on_each_member's_sign": {"agree": 3, "disagree": 0}, "on_each_pair's_order": {"agree": 3, "disagree": 0}, "mean_difference": 1.1, "mean_absolute_difference_as_percent_of_the_mean_size": 47.7, "mean_absolute_difference_in_changes_between_members_as_percent_of_their_mean_size": 6.7}}}]}